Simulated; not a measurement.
{"material": "amorphous Si₂₄S₅₃Se₁₃Te₁₀", "family": "infrared chalcogenide glasses", "design": {"base": "S", "second": "Si", "second_percent": 24, "third": "Se", "third_percent": 13, "fourth": "Te", "fourth_percent": 10}, "nominal_atomic_percent": {"S": 53.0, "Se": 13.0, "Si": 24.0, "Te": 10.0}, "method": "One cell of this glass, which learned potentials quenched from the melt and DFT then relaxed. One cell's values scatter about the glass's. The melts were cooled under a load, which was chosen to bring six trial glasses near their measured densities. So fast a quench leaves more disorder than a real glass has, and the composition may really crystallise or unmix. VASP then calculated the cells in r²SCAN+rVV10 at one k-point, without spin. A cell counts as relaxed if no force is over 0.15 eV/Å. A learned potential proposes how the ions follow a strain or a field, and directions in which it slides are pinned. That can leave one cell's modulus a fifth too high. The moduli are Voigt's averages, an upper bound. Neighbours are counted within 0.4 Å of the sum of their covalent radii but not across four-membered rings, and their means are over the atoms. The mean bond length averages each kind of bond's median. The formation energy is from the elements' crystals and molecules, whose runs had their own cutoff and k-meshes, with no correction. The electrons' responses are plain r²SCAN's. The spectrum is of independent electrons on a finer mesh, with the empty bands raised by HSE06's shift. Tauc's line is fitted where α is 100,000 to 400,000 per cm. The index is at 1550 nm, from that spectrum alone. The index leaves out the defects' absorption, below the Tauc gap or under 0.25 eV in r²SCAN. A nearly gapless cell's index can be a fifth from the others'.", "check_against_measurements": {"summary": "Against measurements on chalcogenide films and glasses, this method's mean error, and its root-mean-square error in a change, were: density 3% low and 4% (32 cases, and 1 with no value); Young's modulus 14% low and 20% (32 cases); index 7% high and 11% (18 cases); dielectric constant κ 4% high and 24% (8 cases, and 2 with no value); Tauc gap 22% low and 29% (27 cases). Over amorphous materials of all sorts, they were 1% high and 2% for 50 bond lengths, and 1% high and 13% for 53 coordination numbers. Between like materials the Tauc gap did no better than predicting no change. There were too few cases to judge dielectric constant κ. No formation energy or thermal conductivity was compared.", "properties": {"density": {"bar": "met", "least_change_taken_as_resolved": "10%"}, "Young's modulus": {"bar": "missed, with an error in a change of 20%, against a bar of 13% and 44% for predicting no change", "least_change_taken_as_resolved": "22%"}, "refractive index": {"bar": "missed, with an error in a change of 11%, against a bar of 3.5% and 22% for predicting no change", "least_change_taken_as_resolved": "13%"}, "mean bond length": {"bar": "missed, with an error in a change of 2.7% among films, against a bar of 2% and 22% for predicting no change", "least_change_taken_as_resolved": "4%"}, "mean coordination number": {"bar": "missed, with an error in a change of 13% (15% among films), against a bar of 10% and 69% for predicting no change", "least_change_taken_as_resolved": "17%"}}, "failed": {"Tauc gap, between like materials": "an error in a change of 29%, against a bar of 9% and 24% for predicting no change"}}, "atoms_in_the_cell": {"S": 53, "Se": 13, "Si": 24, "Te": 10}, "density_g_per_cm3": 2.629, "youngs_modulus_gpa": 12.608, "mean_coordination": 2.52, "mean_bond_length_angstrom": 2.223, "formation_energy_ev_per_atom": -0.414, "bulk_modulus_gpa": 9.991, "shear_modulus_gpa": 4.888, "failures": [], "structure_from_the_learned_potential": {"cubic_cell_side_angstrom": 14.251, "positions_angstrom": {"S": [[2.876, 9.105, 0.744], [8.411, 2.881, 1.434], [13.038, 13.187, 10.049], [10.044, 11.056, 4.478], [0.546, 2.013, 0.107], [9.425, 12.114, 0.456], [7.804, 8.275, 3.925], [11.756, 3.869, 0.975], [5.12, 2.25, 9.168], [0.845, 13.111, 1.162], [12.0, 10.02, 10.112], [1.575, 6.025, 8.482], [9.973, 8.909, 1.593], [7.617, 6.528, 0.9], [2.426, 0.604, 4.077], [5.074, 1.694, 1.992], [4.783, 7.261, 2.96], [4.756, 12.935, 9.839], [13.554, 13.733, 4.312], [7.212, 4.615, 12.578], [7.544, 10.739, 11.982], [5.385, 7.61, 12.718], [1.793, 5.735, 1.338], [1.969, 11.289, 3.859], [11.132, 1.757, 3.518], [3.95, 4.769, 11.4], [11.21, 9.921, 12.078], [5.245, 9.994, 5.273], [4.949, 10.09, 8.47], [13.122, 10.514, 2.886], [3.405, 12.78, 6.635], [1.836, 7.823, 11.845], [13.619, 4.971, 3.898], [0.121, 2.102, 2.103], [3.553, 1.243, 11.845], [7.908, 8.554, 7.254], [0.161, 10.916, 12.552], [7.954, 13.948, 3.035], [1.187, 10.552, 9.488], [3.28, 3.911, 4.244], [6.655, 4.497, 3.447], [5.165, 6.813, 6.938], [11.339, 8.125, 4.802], [4.954, 12.617, 3.389], [6.896, 12.606, 6.777], [4.63, 4.726, 0.544], [6.511, 2.668, 12.466], [13.327, 10.892, 6.114], [13.096, 13.3, 0.767], [3.677, 10.49, 12.119], [12.844, 7.109, 1.567], [6.565, 9.965, 1.126], [10.178, 5.216, 3.468]], "Se": [[7.445, 5.929, 9.681], [6.277, 13.211, 14.035], [3.542, 3.576, 6.505], [11.917, 6.812, 10.511], [10.032, 12.727, 8.497], [0.098, 7.338, 7.54], [9.895, 1.584, 5.349], [5.918, 1.516, 5.274], [1.92, 0.597, 8.661], [9.341, 1.34, 0.108], [1.521, 4.018, 7.515], [8.253, 4.851, 6.415], [1.508, 7.957, 3.847]], "Si": [[7.219, 6.526, 7.512], [7.916, 8.442, 1.791], [2.843, 7.436, 2.077], [13.711, 11.244, 10.562], [3.912, 0.545, 9.795], [14.175, 11.705, 4.296], [10.248, 3.355, 2.402], [9.739, 9.076, 3.739], [1.728, 9.937, 11.454], [5.275, 5.484, 12.903], [0.296, 6.45, 2.694], [3.167, 12.923, 4.525], [12.057, 5.358, 2.474], [3.473, 8.56, 13.012], [4.796, 2.826, 11.189], [5.917, 0.274, 3.36], [5.139, 2.989, 3.714], [5.075, 11.463, 6.831], [7.552, 11.312, 14.03], [5.801, 8.831, 6.968], [0.717, 0.173, 2.86], [5.886, 5.774, 1.914], [11.979, 10.155, 4.653], [8.179, 13.785, 0.92]], "Te": [[11.434, 2.26, 7.361], [13.056, 2.839, 10.835], [11.029, 4.65, 11.543], [0.636, 0.295, 10.891], [9.366, 4.357, 8.784], [9.336, 0.93, 8.726], [7.458, 12.742, 9.13], [9.103, 8.872, 11.778], [12.067, 6.222, 8.028], [12.886, 0.923, 13.292]]}}, "structure_relaxed_by_dft": {"cubic_cell_side_angstrom": 14.347, "positions_angstrom": {"S": [[3.139, 9.293, 0.57], [8.42, 2.844, 1.302], [13.321, 13.313, 10.375], [9.95, 10.962, 4.816], [0.47, 1.604, 0.624], [9.467, 12.133, 0.567], [7.676, 8.244, 4.035], [11.825, 3.664, 0.858], [5.081, 2.465, 9.098], [0.773, 12.794, 1.793], [12.22, 10.104, 10.37], [2.125, 4.859, 8.307], [9.972, 8.943, 1.86], [7.662, 6.563, 0.976], [2.187, 0.547, 4.352], [5.055, 1.496, 1.663], [4.632, 7.17, 2.901], [4.729, 13.288, 9.9], [13.436, 13.626, 4.852], [7.415, 4.854, 12.572], [7.877, 10.614, 12.107], [5.647, 7.779, 12.728], [1.718, 6.035, 0.848], [1.863, 11.243, 4.793], [10.868, 1.43, 3.396], [4.16, 5.028, 11.305], [11.566, 9.868, 12.374], [5.769, 10.643, 5.397], [5.185, 10.474, 8.574], [13.142, 10.442, 3.412], [3.758, 13.288, 6.797], [2.141, 7.941, 11.779], [13.903, 4.991, 3.558], [13.993, 1.728, 2.485], [3.788, 1.523, 11.964], [8.105, 8.776, 7.35], [0.411, 10.939, 12.683], [7.721, 13.87, 3.009], [1.258, 10.664, 9.547], [3.074, 3.714, 3.294], [6.536, 4.41, 3.295], [5.192, 7.37, 6.895], [11.207, 8.0, 5.052], [4.523, 12.67, 3.257], [7.193, 13.119, 7.255], [4.67, 4.834, 0.317], [6.756, 2.91, 12.327], [13.129, 10.743, 6.627], [13.172, 12.851, 1.167], [3.904, 10.659, 12.044], [12.719, 7.024, 1.345], [6.631, 9.988, 1.159], [10.375, 4.974, 3.439]], "Se": [[7.337, 6.135, 9.642], [6.329, 13.108, 13.998], [3.246, 4.889, 5.141], [12.602, 6.55, 10.651], [10.116, 13.3, 9.138], [0.92, 6.695, 7.901], [9.412, 1.743, 5.033], [5.583, 1.512, 5.035], [1.817, 0.896, 8.955], [9.255, 1.204, 0.047], [1.999, 3.465, 6.654], [8.081, 5.138, 6.329], [1.362, 8.171, 3.427]], "Si": [[7.171, 6.841, 7.512], [7.916, 8.462, 1.916], [2.829, 7.582, 1.796], [13.953, 11.319, 10.756], [3.89, 0.854, 9.897], [14.105, 11.612, 4.905], [10.295, 3.173, 2.27], [9.643, 9.017, 3.989], [1.943, 10.057, 11.463], [5.45, 5.666, 12.864], [0.235, 6.566, 2.299], [3.079, 13.024, 4.809], [12.176, 5.202, 2.308], [3.744, 8.729, 12.947], [4.972, 3.071, 11.13], [5.672, 0.141, 3.197], [5.033, 2.884, 3.305], [5.405, 11.955, 7.056], [7.679, 11.25, 14.123], [6.069, 9.305, 7.03], [0.438, 14.27, 3.326], [5.847, 5.793, 1.816], [11.858, 10.036, 5.069], [8.125, 13.755, 0.918]], "Te": [[11.086, 2.692, 6.751], [11.945, 2.307, 10.683], [11.007, 4.734, 11.486], [0.764, 0.319, 11.294], [9.379, 4.815, 8.593], [9.743, 1.395, 8.951], [7.325, 13.444, 9.663], [9.48, 8.785, 12.207], [12.78, 6.273, 8.115], [13.176, 0.261, 13.79]]}}, "run_times": ["melt and quench on a learned NEP in LAMMPS, and an anneal on PET-MAD-S 1.6, 6 runs (100 atoms): 736 to 1,701 s each on 4 vCPUs (AMD EPYC, Intel Xeon).", "r²SCAN+rVV10 relaxation in VASP, 6 runs (100 atoms): 482 to 2,722 s each on 16 vCPUs (AMD EPYC, Intel Xeon).", "r²SCAN response to a field in VASP, 3 runs (100 atoms): 1,553 to 2,717 s each on 16 vCPUs (AMD EPYC).", "r²SCAN+rVV10 force constants in VASP, 3 runs (100 atoms): 514 to 1,207 s each on 16 vCPUs (AMD EPYC, Intel Xeon).", "r²SCAN+rVV10 elastic constants in VASP, 5 runs (100 atoms): 809 to 6,068 s each on 16 vCPUs (AMD EPYC, Intel Xeon).", "HSE06 levels in VASP, 4 runs (100 atoms): 176 to 1,675 s each on 16 vCPUs (AMD EPYC).", "r²SCAN optical spectrum in VASP, 4 runs (100 atoms): 550 to 1,157 s each on 16 vCPUs (AMD EPYC, Intel Xeon).", "r²SCAN+rVV10 elastic constants in VASP, with no result: 1,926 s on 16 vCPUs (AMD EPYC).", "r²SCAN response to a field in VASP, with no result: 119 s on 16 vCPUs (Intel Xeon)."]}